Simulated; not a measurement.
{"series": "XPS lines: A vacancy of N, in a stack of orthorhombic Hf₀.₅Zr₀.₅O₂ between TiN(111) electrodes with 5.6 more O per nm², by its depth", "what_changes": "its depth. The atom with the hole differs too, as each member says", "about": "These values are gathered from the members' own records, and the series may have further members that aren't given here. A pair of members is compared in the methods that have both. The methods disagree on it if two put it in opposite orders, each by more than any stated margin, and it's otherwise too close to tell if one is within that margin. Signs are counted likewise. A percentage is null where the mean size is within the margin. Agreement between methods doesn't show that they're right.", "quantities": [{"quantity": "the change that the defect makes in an atom's N 1s binding energy, in eV", "methods_and_checks": ["XPS binding energies by ΔSCF in VASP 6.6.1, with plane waves to 420 eV and PAW potentials, in the meta-GGA r²SCAN, the meta-GGA LAK and the GGA PBEsol, each self-consistent. A binding energy is the total energy with one core electron taken from one atom, less the ground state's, with the atoms held. The valence electrons relax about the hole. The hole is spherical and has no spin, and the other core electrons are frozen, so there are no multiplets, spin–orbit splittings, satellites or widths. The structures were relaxed beforehand in our DFT code's r²SCAN. The runs have the one k-point (¼, ¼, 0), 0.2 eV of Gaussian smearing and no spin. The electron goes to the Fermi level, so the cell stays neutral. The hole's periodic images are removed by this study's own model of a Gaussian charge between grounded plates, with the oxide's calculated optical permittivity. The metal's electrons screen the hole, partly on its own atom, whose gain is counted in the bands within about 1 eV of the Fermi level. Holes are made only in the metal and within about 5.5 Å of it, since in so small a cell a further one and its images can pull the oxide's conduction band down to the Fermi level. The defect has the lowest form that a search found near its site, from starts that were built by rule or proposed by learned potentials. It's named as it was built, and its bonds show what it became. Only a few of the added and near atoms have a hole. Most near ones were picked for a bond to an added atom or for the largest change of their potential in our DFT code, so they aren't typical. The Fermi level sets its charge. Its own images are removed by that model too, with the static permittivity and a charge that is fitted to the far atoms' levels. Each binding energy is calculated as a difference from the same line in a gas, and put on an absolute scale by the measured N 1s at 405.56 eV in NH₃ (as given in Huang, J. Chem. Theory Comput., 20, 7990, 2024). A shift uses no measured value. Against measurements, this study's HSE06 values (r²SCAN's at metals) were off on average by 0.32 eV (28.4%) in 55 shifts of atoms at interfaces or defects (with the right sign in 50 of the 51 of 0.3 eV or more), 0.33 eV (12.1%) in 16 shifts between layers (with the right sign in 16 of the 16 of 0.3 eV or more) and 0.42 eV (42% of a typical shift of 1 eV) in 38 lines counted from another element's or from a metal's Fermi level. Our marks are 25% with nine right signs in ten for each of the first two groups, and 0.5 eV for the third. By those, the first misses. Without GeO₂'s values, whose miss led us to change Ge's PAW file, the first group was 0.29 eV (26.6%) off, and the first misses. 49 more measured values have no calculated one. A measured peak's assignment to a bonding is itself often inferred, and some were measured on another shell, as Ga's and Ge's 3d. As a test of the frozen core, HSE06's shifts between gas molecules were set against all-electron ΔSCF in PySCF: N 1s was, on average over 5 shifts, 0.07 eV (2%) off. Each value is one atom's, in one small model, and atoms of one bonding differ by a few tenths of an eV in a glass. The core is frozen but for the hole."], "members": [{"member": "a vacancy of N (built at N74), 3.5 Å into the electrode from the electrode's outer plane at interface 1: N77, 3.0 Å from the defect's centre, with bonds to six Ti", "r²SCAN": 0.08, "LAK": 0.08, "PBEsol": 0.08}, {"member": "a vacancy of N (built at N102), 1.1 Å into the electrode from the electrode's outer plane at interface 1: N63, 3.0 Å from the defect's centre, with bonds to six Ti", "r²SCAN": 0.09, "LAK": 0.08, "PBEsol": 0.08}], "agreement": {"margin": 0.1, "all methods": {"on_each_member's_sign": {"agree": 0, "disagree": 0, "too_close_to_tell": 2}, "on_each_pair's_order": {"agree": 0, "disagree": 0, "too_close_to_tell": 1}}, "LAK against r²SCAN": {"on_each_member's_sign": {"agree": 0, "disagree": 0, "too_close_to_tell": 2}, "on_each_pair's_order": {"agree": 0, "disagree": 0, "too_close_to_tell": 1}, "mean_difference": -0.005, "mean_absolute_difference_as_percent_of_the_mean_size": null, "mean_absolute_difference_in_changes_between_members_as_percent_of_their_mean_size": null}, "PBEsol against r²SCAN": {"on_each_member's_sign": {"agree": 0, "disagree": 0, "too_close_to_tell": 2}, "on_each_pair's_order": {"agree": 0, "disagree": 0, "too_close_to_tell": 1}, "mean_difference": -0.005, "mean_absolute_difference_as_percent_of_the_mean_size": null, "mean_absolute_difference_in_changes_between_members_as_percent_of_their_mean_size": null}}}, {"quantity": "the change that the defect makes in an atom's Ti 2p binding energy, in eV", "methods_and_checks": ["XPS binding energies by ΔSCF in VASP 6.6.1, with plane waves to 420 eV and PAW potentials, in the meta-GGA r²SCAN, the meta-GGA LAK and the GGA PBEsol, each self-consistent. A binding energy is the total energy with one core electron taken from one atom, less the ground state's, with the atoms held. The valence electrons relax about the hole. The hole is spherical and has no spin, and the other core electrons are frozen, so there are no multiplets, spin–orbit splittings, satellites or widths. The structures were relaxed beforehand in our DFT code's r²SCAN. The runs have the one k-point (¼, ¼, 0), 0.2 eV of Gaussian smearing and no spin. The electron goes to the Fermi level, so the cell stays neutral. The hole's periodic images are removed by this study's own model of a Gaussian charge between grounded plates, with the oxide's calculated optical permittivity. The metal's electrons screen the hole, partly on its own atom, whose gain is counted in the bands within about 1 eV of the Fermi level. Holes are made only in the metal and within about 5.5 Å of it, since in so small a cell a further one and its images can pull the oxide's conduction band down to the Fermi level. The defect has the lowest form that a search found near its site, from starts that were built by rule or proposed by learned potentials. It's named as it was built, and its bonds show what it became. Only a few of the added and near atoms have a hole. Most near ones were picked for a bond to an added atom or for the largest change of their potential in our DFT code, so they aren't typical. The Fermi level sets its charge. Its own images are removed by that model too, with the static permittivity and a charge that is fitted to the far atoms' levels. Each binding energy is calculated as a difference from the same line in a gas, and put on an absolute scale by the measured Ti 2p₃/₂ at 465.4 eV in TiCl₄ (as given in Kahk, Faraday Discuss., 236, 364, 2022). A shift uses no measured value. Against measurements, this study's HSE06 values (r²SCAN's at metals) were off on average by 0.32 eV (28.4%) in 55 shifts of atoms at interfaces or defects (with the right sign in 50 of the 51 of 0.3 eV or more), 0.33 eV (12.1%) in 16 shifts between layers (with the right sign in 16 of the 16 of 0.3 eV or more) and 0.42 eV (42% of a typical shift of 1 eV) in 38 lines counted from another element's or from a metal's Fermi level. Our marks are 25% with nine right signs in ten for each of the first two groups, and 0.5 eV for the third. By those, the first misses. Without GeO₂'s values, whose miss led us to change Ge's PAW file, the first group was 0.29 eV (26.6%) off, and the first misses. 49 more measured values have no calculated one. A measured peak's assignment to a bonding is itself often inferred, and some were measured on another shell, as Ga's and Ge's 3d. As a test of the frozen core, HSE06's shifts between gas molecules were set against all-electron ΔSCF in PySCF: Ti 2p was, in one shift, 0.29 eV (7%) too large. Each value is one atom's, in one small model, and atoms of one bonding differ by a few tenths of an eV in a glass. The core is frozen but for the hole."], "members": [{"member": "a vacancy of N (built at N74), 3.5 Å into the electrode from the electrode's outer plane at interface 1: Ti96, 2.2 Å from the defect's centre, with bonds to five N", "r²SCAN": -0.26, "LAK": -0.25, "PBEsol": -0.27}, {"member": "a vacancy of N (built at N102), 1.1 Å into the electrode from the electrode's outer plane at interface 1: Ti123, 2.0 Å from the defect's centre, with bonds to three O, two N and one Ti", "r²SCAN": -0.33, "LAK": -0.32, "PBEsol": -0.32}], "agreement": {"margin": 0.1, "all methods": {"on_each_member's_sign": {"agree": 2, "disagree": 0}, "on_each_pair's_order": {"agree": 0, "disagree": 0, "too_close_to_tell": 1}}, "LAK against r²SCAN": {"on_each_member's_sign": {"agree": 2, "disagree": 0}, "on_each_pair's_order": {"agree": 0, "disagree": 0, "too_close_to_tell": 1}, "mean_difference": 0.01, "mean_absolute_difference_as_percent_of_the_mean_size": 3.4, "mean_absolute_difference_in_changes_between_members_as_percent_of_their_mean_size": null}, "PBEsol against r²SCAN": {"on_each_member's_sign": {"agree": 2, "disagree": 0}, "on_each_pair's_order": {"agree": 0, "disagree": 0, "too_close_to_tell": 1}, "mean_difference": 0.0, "mean_absolute_difference_as_percent_of_the_mean_size": 3.4, "mean_absolute_difference_in_changes_between_members_as_percent_of_their_mean_size": null}}}]}